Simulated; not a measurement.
{"formula": "Ag2HgSiS4", "space_group": "I-42m", "property": "point defect", "of": {"defect": "Sr on Ag's site"}, "method": {"name": "r²SCAN supercell at one k-point, searched from several starting structures in PBEsol, corrected for its size, and set against HSE06's band edges", "program": "VASP 6.6.1, with our DFT code for the band edges and the permittivity, and pydefect 0.10.1 for the correction"}, "notes": ["Charges from +1 to −1 were calculated, in a supercell of 48 atoms whose images lie 10.5 Å apart. There, at one mean-value k-point, away from Γ, VASP relaxed ten defect structures with PBEsol, and then, with r²SCAN, the best at each charge that the defect held. A relaxation stops, often at its first step in the second functional, once it is predicted to gain under 4 meV more in the first or 8 meV in the second, and that gain is counted. One that runs out of steps may have up to 50 meV left. The size correction (after Kumagai and Oba) uses a static permittivity of 9.4 to 15.1 by axis.", "Only the nearest neighbours are listed, so longer bonds may be left out.", "The remaining notes are on the crystal's structure and ground state.", "r²SCAN puts Cu's and Ag's filled d levels too high, so such a compound's gap is typically 0.6 to 1.1 eV too narrow, and can close."], "caution": "Some of these results are doubtful; see the notes after them.", "structure": {"cell": {"a": 5.567, "c": 11.573}, "sites": [["Ag", "4d", 0, 0.5, 0.25], ["Hg", "2a", 0, 0, 0], ["Si", "2b", 0, 0, 0.5], ["S", "8i", 0.2155, 0.2155, 0.3873]], "relaxed_in": "r²SCAN", "starting_structure": "a calculated one, made by putting other elements into a structure from the Materials Project or the Crystallography Open Database and relaxing it with the learned potential PET-OMat"}, "values": {"stable_charges": null, "transition_levels": null, "formation_energy_with_fermi_level_at_valence_band_top_eV": null, "formation_energy_with_fermi_level_in_mid_gap_eV": null}, "ground_state": {"method": "r²SCAN", "program": "our DFT code", "energy_above_hull_meV_per_atom": 10, "magnetic_order": "none"}, "notes_on_the_results": {"notes": ["The band edges are HSE06's, by our DFT code, 1.5 eV apart. Aligned by the mean electrostatic potential, HSE06's valence-band top lies 0.49 eV below r²SCAN's, and its conduction-band bottom 0.24 eV above r²SCAN's, whose gap is 0.80 eV with the supercell's settings. These values leave out spin–orbit coupling, which hardly changes the ground state's gap. Unless it is said below, a deep level stays put while those edges move, so its depth changes by that edge's shift.", "The defect's levels aren't settled, since at a charge of −1 the whole cell rearranged. Started from the same rearrangement, the perfect supercell gains nothing that matters in PBEsol, so the rearrangement is the defect's own, and reaches too far for this cell.", "The study goes on without counting those runs of the defect, so none of the numbers below is settled. As the Fermi level rises through the gap, the defect's charge goes from +1 to 0. (+1/0) is shallow: no deeper state of its electron was found, and a hydrogen-like model with a calculated band mass of 0.2 free-electron masses binds it by roughly 0.017 eV.", "At a charge of +1, it has 4 S at 2.79 Å, where Ag had 4 S at 2.54 Å.", "Formation energy, not settled: 1.22 eV with the Fermi level in mid-gap (0.45 eV at the valence-band top and 1.96 eV at the conduction-band bottom), under the conditions of growth that favour the defect most, with chemical potentials, counted from the elements at 0 K, of −4.84 eV for Sr and −0.04 eV for Ag, in equilibrium with elemental Hg, solid HgS from the Materials Project, solid Ag₄HgSi₂S₇ (structure by analogy), solid SrAg₂SiS₄ from Alexandria and solid SrHgSiS₄ from our own calculations. These energies put the crystal 2 meV per atom above its competing phases of other formulas, which is within the functional's error, so it is taken as level with them, which narrows the chemical potentials' range or fixes them.", "At a charge of −1 at least one starting structure didn't settle, or rearranged the whole cell, and is left out.", "These further numbers aren't settled. Another state at a charge of −1 isn't counted, since the whole cell rearranged. If it is counted, then by r²SCAN's own states, at +1 and −1, (+1/−1) lies 0.02 eV below the conduction-band bottom.", "The remaining notes are on the crystal's structure and ground state.", "The crystal lies 10 meV per atom above another structure of this formula, one built by analogy with a form of Cu₂HgSiS₄, in space group Pmn2_1."], "on_the_method": {"known_error": "Twenty donors' levels were 0.15 eV from measured ones on average, but the seven deeper than 0.1 eV were 0.4 off and the worst 1.4; formation energies were 0.5 eV off for Schottky and Frenkel pairs, nearly all in halides, and a like calculation of neutral oxygen vacancies was 0.8 eV off."}}, "run_times": {"this_property": ["Our DFT code, HSE06 single point with band energies (8 atoms, 75 k-points, bands at 3 k-points): 37 s on 16 vCPUs (AMD EPYC).", "Our DFT code, r²SCAN single point with band energies (8 atoms, 147 k-points, bands at 4 k-points): 7 s on 4 vCPUs (AMD EPYC).", "Our DFT code, r²SCAN DFPT Γ-point phonons, permittivity and Born charges with their ground state (8 atoms, 147 k-points, 8×8×8 k-mesh for the density and further k-points of its own for the field's response): 43 s on 16 vCPUs (AMD EPYC).", "Our DFT code, r²SCAN DFPT Γ-point phonons with their ground state (8 atoms, 600 k-points): 47 s on 16 vCPUs (AMD EPYC).", "pydefect, finite-size charge corrections, 10 runs: 2 to 4 s each on 4 vCPUs (AMD EPYC), summing to 25 s.", "Its runs, timed or not, include those on the perfect crystal, and any on an element, but not those behind its hull of competing phases."]}}